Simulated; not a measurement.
{"formula": "Cu3CoF8", "space_group": "P1", "property": "effective masses", "method": {"name": "r²SCAN+U without spin–orbit coupling or phonons, as the bare bands' conductivity masses, averaged over each edge's carriers at 300 K", "program": "The DFT code and BoltzTraP2 26.3.1"}, "notes": ["A carrier's mass is the harmonic mean over directions.", "The distance to the next band is the least at one k-point, among the states within 0.1 eV of the edge.", "The moments are held in their order, which a real crystal may have lost at 300 K. Another order, even of nearly the same energy, can halve or double a heavy mass.", "Values are capped at 50 mₑ. A heavier mass is only rough, and the interpolation's noise can make it far too light.", "These masses can depend strongly on the U, and with the same U two codes differed by a quarter in one of our tests. Real carriers in such a crystal may hop as small polarons, which are left out.", "The remaining notes are on the crystal's structure and ground state.", "r²SCAN+U can choose the wrong magnetic order, or give one to a crystal that really has none.", "With a U, an order of the d orbitals can distort a crystal far more than it really does."], "caution": "Some of these results are doubtful; see the notes after them.", "structure": {"cell": {"a": 3.916, "b": 6.518, "c": 6.606, "alpha": 71.36, "beta": 89.51, "gamma": 78.87}, "sites": [["Cu", "1a", 0, 0, 0], ["Cu", "1a", 0.061, 0.8112, 0.5921], ["Cu", "1a", 0.3769, 0.4096, 0.0059], ["Co", "1a", 0.4433, 0.2155, 0.5973], ["F", "1a", 0.0574, 0.8351, 0.31], ["F", "1a", 0.0843, 0.746, 0.9046], ["F", "1a", 0.3471, 0.4775, 0.7064], ["F", "1a", 0.3845, 0.3713, 0.2899], ["F", "1a", 0.4858, 0.0516, 0.9376], ["F", "1a", 0.5456, 0.8961, 0.5792], ["F", "1a", 0.9001, 0.2917, 0.0245], ["F", "1a", 0.9556, 0.1669, 0.6333]], "relaxed_in": "r²SCAN+U (U = 2.3 eV on Co)", "starting_structure": "a calculated one from the Alexandria database"}, "values": {"electron_mass_mₑ": 7.8, "electron_masses_by_direction_mₑ": {"at 3° from [1−10]": 3.0, "at 22° from a": 23, "at 9° from the normal to the ab plane": "over 50"}, "electron_density_of_states_mass_mₑ": 8.6, "effective_density_of_conduction_states_at_300_K_per_cm3": 6.3e+20, "distance_to_the_next_conduction_band_of_its_spin_eV": 0.21, "hole_mass_mₑ": "over 50", "hole_masses_by_direction_mₑ": {"along [101]": 31, "at 29° from [10−1]": "over 50", "normal to the ac plane": "over 50"}, "hole_density_of_states_mass_mₑ": 25, "effective_density_of_valence_states_at_300_K_per_cm3": 3.1e+21, "distance_to_the_next_valence_band_of_its_spin_eV": 0.06}, "ground_state": {"method": "r²SCAN+U", "program": "dft", "energy_above_hull_meV_per_atom": 90, "magnetic_order": "antiferromagnetic"}, "notes_on_the_results": {"notes": ["Electrons: 3.05 mₑ at 3° from [1−10], 23.1 at 22° from a and 68 at 9° from the normal to the ab plane, with a harmonic mean of 7.77. Their density-of-states mass, with all bands and valleys, is 8.61 mₑ. At the edge's own wavevector, the next band of its spin lies 0.39 eV higher. Among the states within 0.1 eV of the edge, that vertical distance falls to about 0.21 eV.", "Holes: 31.3 mₑ along [101], 79 at 29° from [10−1] and 260 normal to the ac plane, with a harmonic mean of 62. Their density-of-states mass, with all bands and valleys, is 24.9 mₑ. At the edge's own wavevector, the next band of its spin lies 0.13 eV lower. Among the states within 0.1 eV of the edge, that vertical distance falls to about 0.06 eV.", "The gap of these bands, 0.90 eV, is well under HSE06's, 2.89, but HSE06 can overstate the gaps of such compounds, so either may be the nearer.", "The magnetic cell is twice as large as the crystal's primitive cell. That folds the bands, so the next band can be the same one, brought from another wavevector.", "The remaining notes are on the crystal's structure and ground state.", "The crystal's relaxation began in space group Cm with 12 atoms in the primitive cell, and didn't keep that symmetry.", "The crystal has moments on Cu, which has no U, and in our tests on such compounds the gap in r²SCAN+U was typically a third of HSE06's."], "on_the_method": {"known_error": "We have no test on magnets or on bands as narrow as its electrons' and holes', whose masses depend strongly on the functional and the U, and whose real carriers often hop as small polarons."}}, "run_times": {"this_property": ["r²SCAN+U single point with band energies, 5 runs (24 atoms, 144 k-points, spin-polarised): from 39 s (bands at 1 k-point) to 3.4 min (bands at 320 k-points) on 16 vCPUs (AMD EPYC), summing to 11 min.", "BoltzTraP2, band interpolation and Boltzmann transport (24 atoms, 14 bands, 361 irreducible k-points): 7 s on 4 vCPUs (Intel Xeon).", "Together these used 2.9 vCPU-hours."]}}